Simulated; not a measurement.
{"formula": "Sc5Pt2Ga5", "space_group": "C2/m", "property": "orbital make-up of the electronic states", "method": {"name": "r²SCAN, with Löwdin's projections of the states", "program": "our DFT code", "known_error": "In our tests on 61 crystals, our DFT code and VASP agreed within 0.05 eV on a centre and 1 point on a share nine times in ten, but another choice of orbitals often changes a share by 10 to 60% of itself, and typically moves a centre by 0.1 eV, or by 0.3 for an early metal's d and 0.7 for a metal's p."}, "notes": ["Our DFT code projects the states on free atoms' orbitals, made orthogonal by Löwdin's method, and our own script averages over energy, so counts and shares are approximate.", "A shell's centre is the mean energy of the middle 80% of its filled states, over all its element's atoms, and its marks are the means around their 10% and 90% points. Its count includes its share of the bonds, so a formally empty shell has one too.", "Energies are from the Fermi level, and states are counted down to −12 eV, or −17 for Sc 3d, Ga 4s and Ga 4p. A shell may have gaps between its marks, so its centre is a mean and needn't be a level. Weight in a distant band can pull a mark far out, and the centre too.", "Densities of states are of both spins, and are converged to about 5%, except beside narrow peaks and in dips. Those at the Fermi level are averaged over about 0.1 eV, so beside a steep edge they take in its tail.", "The rest of the states lies in shells that aren't named, such as most elements' outer s, or in no orbital, as between the atoms. Most metals' empty p shells aren't projected on, so their neighbours' counts and shares take in part of that weight.", "The d shell of Sc is wide enough to take in part of the neighbours' states, so its weight in the filled states and at the Fermi level can be too high.", "These states are calculated without spin–orbit coupling, which would split Pt 5d."], "values": {"filled_shells": {"Sc 3d": {"electrons_per_atom": 1.8, "centre_eV": -1.82, "lower_mark_eV": -5.6, "upper_mark_eV": -0.2}, "Pt 5d": {"electrons_per_atom": 8.9, "centre_eV": -3.87, "lower_mark_eV": -5.1, "upper_mark_eV": -2.3}, "Ga 4s": {"electrons_per_atom": 1.2, "centre_eV": -6.56, "lower_mark_eV": -8.8, "upper_mark_eV": -2.3}, "Ga 4p": {"electrons_per_atom": 2.5, "centre_eV": -2.63, "lower_mark_eV": -6.4, "upper_mark_eV": -0.5}}, "states_at_the_fermi_level_per_eV_per_atom": 0.48, "mean_states_per_eV_per_atom_in_ranges_from_the_fermi_level": {"−1.5 to 0 eV": 0.64, "−0.3 to 0 eV": 0.62, "0 to 0.3 eV": 0.4, "0 to 1.5 eV": 0.53}, "shares_at_the_fermi_level_percent": {"Sc 3d": 53, "Ga 4p": 32, "Pt 5d": 7, "Ga 4s": 2, "the rest": 6}, "states_at_the_fermi_level_per_eV_per_atom_of_its_element": {"Sc 3d": 0.62, "Pt 5d": 0.21, "Ga 4s": 0.023, "Ga 4p": 0.37}}, "structure": {"cell": {"a": 14.435, "b": 4.289, "c": 9.037, "beta": 127.87}, "sites": [["Sc", "2a", 0, 0, 0], ["Sc", "4i", 0.1328, 0, 0.8377], ["Sc", "4i", 0.1596, 0, 0.4908], ["Pt", "4i", 0.3413, 0, 0.9066], ["Ga", "2d", 0, 0.5, 0.5], ["Ga", "4i", 0.2615, 0, 0.2669], ["Ga", "4i", 0.4639, 0, 0.7573]], "relaxed_in": "r²SCAN", "starting_structure": "a calculated one from the Alexandria database"}, "ground_state": {"method": "r²SCAN", "program": "our DFT code", "energy_above_hull_meV_per_atom": 60, "magnetic_order": "none"}, "notes_on_the_results": {"notes": ["Within 1.5 eV of the Fermi level the density of states, per eV and atom and averaged over about 0.1 eV, is highest (0.86) at +1.20 eV. Within 1.5 eV of the Fermi level it is lowest (0.34) at +0.65 eV."]}, "run_times": {"this_property": ["Our DFT code, r²SCAN single point with density of states (12 atoms, 9×9×9 k-mesh, 17×17×17 k-mesh for the density of states): 2.3 min on 16 vCPUs (AMD EPYC)."]}}